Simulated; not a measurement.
{"formula": "RhTi5S10", "space_group": "P-1", "property": "electric field gradients and quadrupole couplings", "method": {"name": "r²SCAN", "program": "dft", "known_error": "In our tests on 74 crystals, 83 quadrupole couplings of various elements lay typically 10% from the measured ones, and within 25% four times in five, though small ones can be far off."}, "notes": ["The gradients are for atoms at rest. Vzz is the tensor's principal value of largest size. A coupling is the size of eQVzz/h, for the isotope's tabulated quadrupole moment Q (Stone, IAEA, INDC(NDS)-0833, 2021). A site's number counts its element's sites in the structure's order."], "caution": "Some of these results are doubtful; see the notes after them.", "structure": {"cell": {"a": 5.913, "b": 6.685, "c": 8.191, "alpha": 106.25, "beta": 110.89, "gamma": 90.17}, "sites": [["Rh", "1a", 0, 0, 0], ["Ti", "1e", 0.5, 0.5, 0], ["Ti", "2i", 0.1027, 0.6933, 0.2117], ["Ti", "2i", 0.308, 0.1039, 0.6037], ["S", "2i", 0.0151, 0.9552, 0.6999], ["S", "2i", 0.1879, 0.4497, 0.6996], ["S", "2i", 0.2136, 0.3458, 0.0976], ["S", "2i", 0.378, 0.8456, 0.0986], ["S", "2i", 0.4184, 0.7528, 0.504]], "relaxed_in": "r²SCAN", "starting_structure": "a guess, made by putting other elements into another crystal's structure, and relaxing or resizing it with learned potentials"}, "values": {"sites": {"Rh": {"Vzz_1e21_V_per_m2": -1.45, "asymmetry": 0.95}, "Ti1": {"Vzz_1e21_V_per_m2": 2.05, "asymmetry": 0.95, "Vzz_axis": "at 77° to its shortest bond (to S)", "isotope": "49Ti", "quadrupole_coupling_size_MHz": 12.2, "highest_NQR_line_MHz": 2.37}, "Ti2": {"Vzz_1e21_V_per_m2": -2.02, "asymmetry": 0.31, "Vzz_axis": "at 45° to its shortest bond (to S)", "isotope": "49Ti", "quadrupole_coupling_size_MHz": 12.1, "highest_NQR_line_MHz": 2.56}, "Ti3": {"Vzz_1e21_V_per_m2": -1.55, "asymmetry": 0.19, "Vzz_axis": "at 56° to its shortest bond (to S)", "isotope": "49Ti", "quadrupole_coupling_size_MHz": 9.29, "highest_NQR_line_MHz": 1.98}, "S1": {"Vzz_1e21_V_per_m2": 6.68, "asymmetry": 0.05, "isotope": "33S", "quadrupole_coupling_size_MHz": 11.2, "highest_NQR_line_MHz": 5.6}, "S2": {"Vzz_1e21_V_per_m2": -1.33, "asymmetry": 0.38, "isotope": "33S", "quadrupole_coupling_size_MHz": 2.23, "highest_NQR_line_MHz": 1.14}, "S3": {"Vzz_1e21_V_per_m2": 6.59, "asymmetry": 0.15, "isotope": "33S", "quadrupole_coupling_size_MHz": 11.1, "highest_NQR_line_MHz": 5.55}, "S4": {"Vzz_1e21_V_per_m2": 5.81, "asymmetry": 0.19, "isotope": "33S", "quadrupole_coupling_size_MHz": 9.75, "highest_NQR_line_MHz": 4.91}, "S5": {"Vzz_1e21_V_per_m2": -1.13, "asymmetry": 0.9, "isotope": "33S", "quadrupole_coupling_size_MHz": 1.89, "highest_NQR_line_MHz": 1.07}}}, "ground_state": {"method": "r²SCAN", "program": "dft", "energy_above_hull_meV_per_atom": 0, "magnetic_order": "none"}, "notes_on_the_results": {"notes": ["At Rh, S1, S2, S3, S4 and S5, a coarser mesh of k-points may change the gradient by up to a quarter, or by 0.04 × 10²¹ V/m² where it is small.", "Where the asymmetry is near 1, Vzz's sign and axis say little."]}, "run_times": {"this_property": ["r²SCAN single point with electric field gradients, 2 runs (16 atoms): 19 s (330 k-points) and 39 s (720 k-points) on 16 vCPUs (AMD EPYC)."]}}